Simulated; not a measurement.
{"formula": "Hf6NiP2", "space_group": "P-62m", "property": "orbital make-up of the electronic states", "method": {"name": "r²SCAN, with Löwdin's projections of the states", "program": "our DFT code", "known_error": "In our tests on 61 crystals, our DFT code and VASP agreed within 0.05 eV on a centre and 1 point on a share nine times in ten, but another choice of orbitals often changes a share by 10 to 60% of itself, and typically moves a centre by 0.1 eV, or by 0.3 for an early metal's d and 0.7 for a metal's p."}, "notes": ["Our DFT code projects the states on free atoms' orbitals, made orthogonal by Löwdin's method, and our own script averages over energy, so counts and shares are approximate.", "A shell's centre is the mean energy of the middle 80% of its filled states, over all its element's atoms, and its marks are the means around their 10% and 90% points. Its count includes its share of the bonds, so a formally empty shell has one too.", "Energies are from the Fermi level, and states are counted down to −12 eV, or −17 for Hf 5d and P 3p. A shell may have gaps between its marks, so its centre is a mean and needn't be a level. Weight in a distant band can pull a mark far out, and the centre too.", "Densities of states are of both spins, and are converged to about 5%, except beside narrow peaks and in dips. Those at the Fermi level are averaged over about 0.1 eV, so beside a steep edge they take in its tail.", "The rest of the states lies in shells that aren't named, such as most elements' outer s, or in no orbital, as between the atoms. Most metals' empty p shells aren't projected on, so their neighbours' counts and shares take in part of that weight.", "These states are calculated without spin–orbit coupling, which would split Hf 5d."], "structure": {"cell": {"a": 7.268, "c": 3.525}, "sites": [["Hf", "3f", 0.4124, 0, 0], ["Hf", "3g", 0.7487, 0, 0.5], ["Ni", "1a", 0, 0, 0], ["P", "2d", "1/3", "2/3", 0.5]], "relaxed_in": "r²SCAN", "starting_structure": "a calculated one from the Alexandria database"}, "values": {"filled_shells": {"Hf 5d": {"electrons_per_atom": 3.1, "centre_eV": -2.13, "lower_mark_eV": -5.7, "upper_mark_eV": -0.4}, "Ni 3d": {"electrons_per_atom": 8.7, "centre_eV": -2.9, "lower_mark_eV": -3.4, "upper_mark_eV": -1.4}, "P 3p": {"electrons_per_atom": 3.7, "centre_eV": -4.2, "lower_mark_eV": -5.9, "upper_mark_eV": -2.0}}, "states_at_the_fermi_level_per_eV_per_atom": 0.63, "mean_states_per_eV_per_atom_in_ranges_from_the_fermi_level": {"−1.5 to 0 eV": 0.84, "−0.3 to 0 eV": 0.64, "0 to 0.3 eV": 0.56, "0 to 1.5 eV": 0.55}, "shares_at_the_fermi_level_percent": {"Hf 5d": 81, "Ni 3d": 7, "P 3p": 3, "the rest": 9}, "states_at_the_fermi_level_per_eV_per_atom_of_its_element": {"Hf 5d": 0.77, "Ni 3d": 0.41, "P 3p": 0.079}}, "ground_state": {"method": "r²SCAN", "program": "our DFT code", "energy_above_hull_meV_per_atom": 39, "magnetic_order": "none"}, "notes_on_the_results": {"notes": ["Within 1.5 eV of the Fermi level the density of states, per eV and atom and averaged over about 0.1 eV, is highest (1.09) at −1.00 eV. It stays above half of that from −1.78 to +0.18 eV, which reaches beyond those 1.5 eV. Within 1.5 eV of the Fermi level it is lowest (0.43) at +0.35 eV."]}, "run_times": {"this_property": ["Our DFT code, r²SCAN single point with density of states (9 atoms, 360 k-points, 2,299-point k-mesh for the density of states): 46 s on 16 vCPUs (Intel Xeon)."]}}